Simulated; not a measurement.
{"material": "amorphous SiO₂/largely crystalline HfO₂ with an oxide layer of 75% Dy and 25% Rb", "family": "dipole layers between amorphous silica and largely crystalline hafnia", "design": {"dopant": "Rb", "codopant": "Dy", "share": 75}, "added_cations_1e14_per_cm2": {"Dy": 5.44, "Rb": 1.81}, "method": "Learned potentials made this structure. NEP89 quenched the two films, and PET-MAD relaxed them, and then, with every mass set to 25 u, melted the middle of the stack at 5000 K, held it at 3200 K for 4.5 ps, cooled it to 1400 K in 9 ps and then to 100 K, and relaxed it. r²SCAN in our DFT code at 500 eV (PAW, Γ point, dipole correction) then relaxed it for up to 12 steps, towards 0.12 eV/Å. Atoms tagged 0 stayed where the potentials put them, and those tagged 2 moved as one body. The undoped stacks' and crystalline oxides' values were calculated beforehand in our DFT code, with the same PAW files. A threshold shift is the vacuum step of a blank, which is the same stack with a layer of HfO₂, less this stack's. The learned potential is poor for open 4f shells, so it melted Y in place of Dy, and only the DFT relaxation tells the two apart. There Dy is trivalent, with its 4f electrons held in the core, so their levels are left out of the gap.", "check_against_measurements": "This method missed its check: for six elements, differences between mean shifts were 0.32 V off, where 0.25 was allowed and predicting no change gives 0.44. That supports a large change's direction, and not its size. The other quantities are unchecked. Measured with Dy alone, in other stacks: about −0.25 V from a 1 nm cap, of which an unknown share reached the interface (Van Elshocht et al., Journal of Vacuum Science and Technology B 27, 209, 2009). No measured shift was compared for Rb.", "limits": "There is no silicon channel, gate metal or fixed charge, and the layer was put at the interface by hand. The potentials have no explicit long-range electrostatics. PET-MAD's energies favour large dipoles more than r²SCAN's do, so it probably exaggerates differences between layers. The slab's free faces can set its gap. The melt's height is fixed by an assumed volume for each oxide, which the added thickness mostly repeats.", "note": "This is one small glass. Its step scatters from glass to glass by 0.6 to 1.2 V, depending on the layer, so only the mean of many is a prediction. A state's shares are as our DFT code divides it among the atoms, and another division would give other shares.", "caution": "Some of these results are doubtful; see the notes after them.", "zero_of_the_shifts": "The blank only adds HfO₂ to HfO₂, which should shift nothing, yet its vacuum step lies 0.26 ± 0.05 V from that of the stack with no layer, for an unknown cause. So the zero of these shifts is unsure by about that much, and those from the blank were mostly more negative than the measured ones.", "threshold_shift_of_all_cells_V": {"mean": -0.789, "standard_error": 0.092, "cells": 127, "mean_from_the_stack_with_no_layer": -0.521}, "r2SCAN": {"vacuum_step_hafnia_less_silica_eV": -2.13, "slab_gap_eV": 3.425, "highest_filled_state_shares": {"Si": 0.01, "O": 0.94, "Hf": 0.01, "Dy": 0.03, "Rb": 0.01}, "lowest_empty_state_shares": {"Si": 0.0, "O": 0.39, "Hf": 0.61, "Dy": 0.0, "Rb": 0.0}, "threshold_shift_V": 0.757, "largest_force_left_eV_per_angstrom": 0.101, "dopants": {"Dy": {"effective_coordination_number": 5.13, "oxygen_bond_angstrom": 2.24, "share_of_its_oxygens_on_Si": 0.69, "share_of_its_oxygens_on_Hf": 0.31}, "Rb": {"effective_coordination_number": 9.52, "oxygen_bond_angstrom": 3.183, "share_of_its_oxygens_on_Si": 0.83, "share_of_its_oxygens_on_Hf": 0.22}}, "Si_O_Si_bridges": 40, "oxygens_on_one_Si": 16, "O_O_bonds": 0}, "structure_from_the_learned_potentials": {"cell_angstrom": [10.5, 10.5, 29.0], "elements": "Si Si Si O Si O Si O O O O Si Si Si Si O O Si O Si Si O O Si O Si O O Si O O Si O Si O Si Si O Si Si Si O O O O O O O O Si O O O O Si O O O O O O O O O O O O O O O O O O Hf Hf O O O O O O O O O Hf O O O O O O O O Hf O O O Hf O Hf O O Hf O Hf Hf Hf O O O Hf O O Hf Hf O O Hf O O Hf Hf O O O Hf Hf O O Hf Hf O Hf O O O O Hf Hf O O Hf O O Dy Dy Rb O O Dy Dy O Dy Rb O O Dy O O O O O", "tags": "101111000111011101011101101001101000010001110000010101001001000001010111211112112111222122212111221211221122222222112222112121111211212112121221111111111111111111", "positions_angstrom": [[4.514, 6.235, 10.482], [4.583, 10.281, 6.102], [5.768, 8.578, 14.502], [0.815, 0.497, 11.114], [3.114, 9.927, 13.188], [8.305, 4.028, 10.059], [7.96, 3.932, 8.488], [3.571, 0.845, 5.344], [2.392, 4.998, 7.607], [3.016, 2.987, 10.834], [5.729, 6.966, 9.613], [6.419, 3.113, 12.863], [2.43, 1.911, 5.861], [4.523, 3.23, 16.812], [4.532, 3.166, 10.426], [3.008, 0.44, 9.704], [4.439, 0.126, 7.705], [7.026, 5.968, 13.692], [9.932, 1.533, 7.361], [9.113, 3.861, 11.448], [9.72, 0.874, 11.138], [4.378, 6.733, 11.968], [4.771, 2.489, 8.883], [1.899, 9.987, 10.424], [5.86, 6.925, 14.471], [3.667, 1.329, 8.507], [3.152, 6.462, 9.664], [2.744, 3.464, 5.433], [8.448, 7.494, 6.659], [2.684, 9.315, 11.697], [4.997, 4.692, 10.352], [3.612, 7.319, 6.39], [4.59, 9.24, 13.547], [7.721, 10.218, 5.921], [0.664, 5.128, 5.741], [2.115, 6.365, 8.438], [6.062, 6.389, 8.128], [8.944, 0.074, 12.247], [2.249, 4.91, 5.982], [8.604, 1.15, 8.214], [9.87, 1.815, 5.757], [5.557, 2.539, 11.611], [9.497, 8.061, 10.664], [7.984, 3.383, 12.527], [9.361, 3.34, 5.42], [0.924, 1.578, 5.292], [7.606, 2.42, 8.03], [9.434, 7.773, 7.937], [8.337, 8.736, 5.619], [10.337, 7.855, 9.331], [4.711, 6.505, 7.268], [6.58, 2.236, 14.206], [7.852, 10.403, 7.534], [2.12, 9.437, 14.37], [9.651, 4.77, 6.163], [9.295, 4.494, 7.736], [0.668, 6.46, 9.127], [6.132, 10.405, 5.576], [3.072, 6.178, 5.333], [10.03, 2.487, 11.34], [4.128, 8.732, 5.803], [7.008, 7.414, 7.353], [8.808, 6.131, 5.829], [6.715, 4.896, 8.118], [2.352, 7.602, 7.399], [2.995, 1.022, 13.177], [8.712, 0.802, 5.178], [1.064, 9.026, 9.423], [2.51, 1.845, 7.488], [8.936, 0.756, 9.722], [1.747, 1.509, 19.74], [10.057, 4.984, 12.016], [8.323, 1.678, 23.749], [2.709, 7.279, 19.605], [3.052, 0.102, 19.723], [3.164, 3.475, 17.776], [0.274, 9.503, 16.655], [8.292, 3.429, 21.794], [4.354, 1.793, 20.139], [9.669, 5.435, 20.146], [0.638, 8.664, 23.822], [1.895, 5.363, 19.152], [10.459, 7.498, 14.256], [0.309, 3.237, 18.812], [4.447, 5.166, 22.279], [8.326, 8.67, 23.758], [8.29, 10.417, 21.802], [2.776, 6.785, 15.349], [5.567, 3.42, 21.982], [3.077, 1.671, 23.761], [8.296, 6.928, 21.793], [6.469, 10.428, 18.081], [0.322, 6.923, 21.993], [10.364, 5.144, 18.19], [7.598, 1.938, 19.604], [6.954, 5.206, 19.708], [3.078, 8.661, 23.749], [7.036, 6.919, 23.375], [0.946, 5.114, 16.443], [9.703, 5.174, 22.28], [1.507, 7.413, 17.73], [5.806, 3.436, 17.772], [7.031, 3.424, 23.375], [3.044, 6.9, 21.801], [5.178, 8.802, 18.082], [7.745, 10.224, 19.649], [9.703, 8.669, 22.292], [3.037, 10.423, 21.804], [3.038, 3.411, 21.795], [3.076, 5.157, 23.755], [9.703, 1.672, 22.287], [0.636, 1.672, 23.817], [0.633, 5.172, 23.813], [7.034, 10.421, 23.383], [9.053, 2.252, 18.246], [5.967, 4.674, 13.292], [0.315, 3.422, 21.996], [1.788, 10.418, 23.392], [5.887, 8.667, 23.806], [0.316, 10.419, 22.009], [2.468, 3.368, 19.69], [2.808, 5.62, 17.01], [5.882, 5.17, 23.804], [9.247, 8.665, 20.186], [8.323, 5.178, 23.746], [1.256, 8.179, 15.548], [0.002, 8.778, 18.454], [4.052, 6.962, 18.123], [3.642, 10.035, 17.949], [1.786, 6.914, 23.386], [8.12, 6.779, 19.741], [1.585, 8.976, 19.756], [4.446, 1.671, 22.285], [8.318, 1.572, 16.516], [5.884, 1.677, 23.808], [4.198, 8.692, 20.147], [6.798, 8.336, 19.379], [4.454, 8.665, 22.282], [5.98, 3.551, 19.717], [5.562, 10.421, 21.998], [5.419, 8.945, 16.063], [1.787, 3.418, 23.384], [5.568, 6.916, 21.984], [4.295, 4.656, 20.14], [0.313, 5.219, 14.064], [6.416, 0.633, 15.874], [1.771, 1.383, 16.028], [8.897, 4.059, 17.311], [7.534, 6.891, 12.516], [9.0, 8.427, 12.76], [8.518, 3.226, 15.082], [4.589, 1.809, 16.13], [1.68, 2.599, 12.445], [6.045, 9.516, 10.806], [2.226, 4.503, 13.357], [7.142, 9.352, 14.208], [3.922, 5.676, 13.78], [4.222, 4.566, 15.881], [9.334, 7.067, 18.102], [10.453, 3.084, 14.281], [8.191, 5.358, 14.613], [9.423, 0.193, 18.705]]}, "structure_after_r2SCAN": {"cell_angstrom": [10.5, 10.5, 29.0], "elements": "Si Si Si O Si O Si O O O O Si Si Si Si O O Si O Si Si O O Si O Si O O Si O O Si O Si O Si Si O Si Si Si O O O O O O O O Si O O O O Si O O O O O O O O O O O O O O O O O O Hf Hf O O O O O O O O O Hf O O O O O O O O Hf O O O Hf O Hf O O Hf O Hf Hf Hf O O O Hf O O Hf Hf O O Hf O O Hf Hf O O O Hf Hf O O Hf Hf O Hf O O O O Hf Hf O O Hf O O Dy Dy Rb O O Dy Dy O Dy Rb O O Dy O O O O O", "tags": "101111000111011101011101101001101000010001110000010101001001000001010111211112112111222122212111221211221122222222112222112121111211212112121221111111111111111111", "positions_angstrom": [[4.512, 6.253, 10.468], [4.583, 10.281, 6.102], [5.651, 8.502, 14.345], [0.774, 0.497, 11.03], [3.037, 9.868, 13.071], [8.232, 4.017, 10.057], [7.96, 3.932, 8.488], [3.571, 0.845, 5.344], [2.392, 4.998, 7.607], [2.937, 3.022, 10.717], [5.729, 6.978, 9.611], [6.315, 3.07, 12.772], [2.43, 1.911, 5.861], [4.166, 3.077, 16.609], [4.466, 3.191, 10.374], [3.008, 0.425, 9.696], [4.439, 0.126, 7.705], [6.936, 5.909, 13.597], [9.932, 1.533, 7.361], [9.045, 3.826, 11.424], [9.682, 0.858, 11.118], [4.331, 6.724, 11.958], [4.771, 2.489, 8.883], [1.856, 9.977, 10.353], [5.773, 6.853, 14.392], [3.667, 1.329, 8.507], [3.151, 6.482, 9.655], [2.744, 3.464, 5.433], [8.448, 7.494, 6.659], [2.575, 9.233, 11.612], [4.972, 4.703, 10.341], [3.612, 7.319, 6.39], [4.535, 9.22, 13.371], [7.721, 10.218, 5.921], [0.664, 5.128, 5.741], [2.115, 6.365, 8.438], [6.062, 6.389, 8.128], [8.941, 0.088, 12.271], [2.249, 4.91, 5.982], [8.604, 1.15, 8.214], [9.87, 1.815, 5.757], [5.461, 2.497, 11.53], [9.497, 8.098, 10.638], [7.9, 3.291, 12.469], [9.361, 3.34, 5.42], [0.924, 1.578, 5.292], [7.606, 2.42, 8.03], [9.434, 7.773, 7.937], [8.337, 8.736, 5.619], [10.335, 7.861, 9.307], [4.711, 6.505, 7.268], [6.423, 2.176, 14.098], [7.852, 10.403, 7.534], [2.082, 9.351, 14.279], [9.651, 4.77, 6.163], [9.295, 4.494, 7.736], [0.673, 6.467, 9.141], [6.132, 10.405, 5.576], [3.072, 6.178, 5.333], [9.982, 2.475, 11.276], [4.128, 8.732, 5.803], [7.008, 7.414, 7.353], [8.808, 6.131, 5.829], [6.715, 4.896, 8.118], [2.352, 7.602, 7.399], [2.893, 0.958, 13.04], [8.712, 0.802, 5.178], [1.03, 9.05, 9.325], [2.51, 1.845, 7.488], [8.871, 0.716, 9.724], [1.206, 1.324, 19.322], [9.94, 4.991, 11.958], [7.691, 1.56, 23.486], [2.217, 7.162, 19.335], [2.539, -0.034, 19.434], [2.763, 3.302, 17.522], [-0.042, 9.457, 16.455], [7.66, 3.31, 21.532], [3.764, 1.662, 19.898], [9.122, 5.324, 19.888], [0.006, 8.546, 23.56], [1.458, 5.238, 18.911], [10.294, 7.479, 14.13], [-0.109, 3.188, 18.648], [3.815, 5.048, 22.016], [7.694, 8.552, 23.496], [7.658, 10.299, 21.54], [2.394, 6.588, 15.149], [4.935, 3.301, 21.72], [2.445, 1.552, 23.498], [7.664, 6.81, 21.53], [5.927, 10.403, 17.897], [-0.31, 6.804, 21.73], [9.932, 5.081, 17.949], [7.21, 1.812, 19.417], [6.418, 5.133, 19.447], [2.446, 8.543, 23.486], [6.404, 6.801, 23.112], [0.588, 4.912, 16.272], [9.071, 5.056, 22.017], [1.041, 7.265, 17.494], [5.41, 3.191, 17.627], [6.399, 3.306, 23.112], [2.412, 6.781, 21.538], [4.706, 8.715, 17.818], [7.252, 10.125, 19.398], [9.071, 8.551, 22.029], [2.405, 10.305, 21.541], [2.406, 3.292, 21.532], [2.444, 5.039, 23.492], [9.071, 1.553, 22.024], [0.004, 1.554, 23.554], [0.001, 5.054, 23.55], [6.402, 10.303, 23.12], [8.678, 2.14, 18.066], [5.87, 4.621, 13.2], [-0.317, 3.303, 21.734], [1.156, 10.299, 23.13], [5.255, 8.549, 23.544], [-0.316, 10.301, 21.746], [1.967, 3.198, 19.404], [2.439, 5.442, 16.818], [5.25, 5.052, 23.541], [8.719, 8.541, 19.933], [7.691, 5.06, 23.483], [1.062, 8.165, 15.414], [-0.487, 8.68, 18.193], [3.593, 6.869, 17.872], [3.1, 9.861, 17.65], [1.154, 6.795, 23.123], [7.613, 6.684, 19.455], [1.064, 8.838, 19.506], [3.814, 1.553, 22.022], [8.048, 1.46, 16.319], [5.252, 1.558, 23.545], [3.67, 8.587, 19.896], [6.296, 8.24, 19.095], [3.822, 8.547, 22.019], [5.535, 3.451, 19.552], [4.93, 10.302, 21.736], [5.152, 8.854, 15.867], [1.155, 3.299, 23.121], [4.936, 6.798, 21.721], [3.792, 4.515, 19.888], [0.267, 5.198, 13.948], [6.126, 0.587, 15.684], [1.434, 1.274, 15.803], [8.505, 3.936, 17.118], [7.425, 6.837, 12.417], [8.865, 8.402, 12.688], [8.418, 3.124, 14.897], [4.237, 1.7, 15.843], [1.612, 2.557, 12.325], [6.069, 9.683, 10.468], [2.152, 4.44, 13.211], [7.032, 9.283, 14.143], [3.808, 5.611, 13.701], [3.961, 4.471, 15.754], [8.87, 6.962, 17.84], [10.374, 3.029, 14.112], [8.1, 5.28, 14.503], [8.945, 0.052, 18.465]]}, "notes_on_the_results": {"known_limit": "Where our DFT code holds a lanthanide's 4f shell in the core, it uses pslibrary's PAW files with an added f projector. That projector was set by agreement with VASP, so a repeat in VASP isn't wholly independent. "}, "run_times": ["melt and quench of 2 cells with the learned potential PET-MAD, 64 runs (162 atoms): 2,013 to 7,165 s each on 4 vCPUs (AMD EPYC, Intel Xeon).", "r²SCAN relaxation in our DFT code, 127 runs (162 atoms): 134 to 1,082 s each on 16 vCPUs (AMD EPYC, Intel Xeon).", "HSE06 single point in our DFT code, 4 runs (162 atoms): 441 to 840 s each on 16 vCPUs (AMD EPYC, Intel Xeon)."]}